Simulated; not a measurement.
{"formula": "InSn2Bi", "space_group": "P4/mmm", "property": "optical response and colour of a metal", "method": {"name": "r²SCAN+rVV10", "program": "dft", "known_error": "In our tests on 21 metals, its reflectance near 633 nm missed the measured one by 4 percentage points in the median, but by 19 to 28 in copper, TiN and AuAl₂, and in an earlier test by 38 in VN."}, "notes": ["The spectrum is that of independent particles, without local fields or spin–orbit coupling. The free electrons' damping isn't calculated, but taken as 0.1 eV. The transitions between bands are smeared by 0.1 eV, and their lifetimes, which would smooth peaks and dips, are left out.", "A reflectance is a flat surface's at normal incidence, and the colour is that of its mirror reflection in daylight. They and ε are means over polarisations. The film is free-standing and has that mean ε, and the sunlight is AM1.5G. The sphere is far smaller than the wavelength, and a value for a range is a mean over photon energy. The dip is the lowest clear local minimum from 390 to 750 nm, and its place is only rough.", "The lowest plasmon is taken as the first energy at which ε₁ rises through zero with an ε₂ under 2, or under 5 if that zero is sharp. The strongest peak of energy loss can lie far higher. Over 8 eV ε₁ often grazes zero, so the plasmon can be many eV wide, and another zero could have counted. Its energy hasn't been tested against measurement."], "structure": {"cell": {"a": 4.039, "c": 6.791}, "sites": [["In", "1a", 0, 0, 0], ["Sn", "2h", 0.5, 0.5, 0.2417], ["Bi", "1b", 0, 0, 0.5]], "relaxed_in": "r²SCAN+rVV10", "starting_structure": "a calculated one from the Alexandria database"}, "values": {"unscreened_plasma_energy_of_free_electrons_eV": 9.59, "least_unscreened_plasma_energy_over_polarisations_eV": 9.48, "polarisation_of_plasmon_and_onset": "none, as they are those of the mean ε", "lowest_plasmon_eV": 12.88, "interband_onset_eV": null, "reflectance_percent": {"450 nm": 83, "550 nm": 78, "633 nm": 81, "650 nm": 82}, "permittivity_at_633_nm": {"ε1": -29, "ε2": 21}, "dip_in_reflectance": {"wavelength_nm": 560, "reflectance_percent": 77}, "interband_ε2": {"0.5 eV": 112, "0.75 eV": 57, "1 eV": 42, "1.25 eV": 33, "1.5 eV": 27, "2 eV": 19, "3 eV": 9.6, "5 eV": 1.9}, "plasmonic_quality_−ε1/ε2_at_633_nm": 1.4, "colour_CIELAB": {"L*": 91, "a*": 2, "b*": -3, "C*": 3}, "sunlight_absorbed_by_an_opaque_piece_percent": 14, "daylight_through_a_10_nm_film_percent": 13, "width_of_hyperbolic_range_eV": 0.0, "absorption_of_a_small_sphere_in_water_um2_per_um3": {"400 to 700 nm": 6.0, "700 to 1350 nm": 1.3}, "mean_interband_ε2_from_800_to_2500_nm": 49}, "ground_state": {"method": "r²SCAN+rVV10", "program": "dft", "energy_above_hull_meV_per_atom": 161, "magnetic_order": "none"}, "notes_on_the_results": {"notes": ["The free electrons' plasma energy is 9.59 eV (9.5 across c and 9.8 along c). With the transitions between bands, the lowest plasmon lies at 12.88 eV, where the mean ε₁ rises through zero and ε₂, with the free electrons' part, is 0.29.", "Up to 8 eV, the mean ε₂ of the transitions between bands has a local peak of 2.5 at 5.5 eV. It is already over 1 at 0.3 eV, the lowest energy that is looked at, so no onset is given. A clear window, in which it stays under 1 just above the plasmon, is looked for only where the plasmon lies under 5 eV.", "At 633 nm, depending on the polarisation, it reflects 78% across c and 87% along c, a contrast of 8 points by the unrounded values.", "The absorption of a small sphere of it in water has no strong, clear peak between 0.5 and 5 eV, but rises to 99 μm² per μm³ by 5 eV. The sphere's plasmon needs ε₁ near −3.5 and a small ε₂."]}, "run_times": {"this_property": ["r²SCAN+rVV10 single point with independent-particle optics (4 atoms, 512 k-points, 63 bands, k·p interpolation between the k-points): 47 s on 4 vCPUs (AMD EPYC)."]}}